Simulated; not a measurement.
{"stack_from_the_bottom_up": "Al-terminated CuAl2(110) | about 3 C atoms per nm² | Al2-terminated CuAl2(110)", "subject": "The electrical resistance and the adhesion of a join that holds foreign atoms, such as an etch, a precursor or the air leaves, as at the floor of a via in a chip's wiring.", "series": ["Conductors on both sides of about 3 C atoms per nm² (what changes is the conductor)", "C between two crystals of Al-terminated CuAl2(110) (what changes is its amount)", "About 3 foreign atoms per nm² between two crystals of Al-terminated CuAl2(110) (what changes is their element)"], "method": {"structure": "Plane-wave PAW r²SCAN in our DFT code, at 0 K, with a smooth cutoff centred on 450 eV and no spin–orbit coupling. The slab has 104 atoms and 61 Å², with vacuum beyond it and a dipole correction. Its crystals share one plane lattice, at which each bulk was relaxed along the normal. Each lead's outer planes keep that bulk's spacing, and the upper ones move as one block. The rest was relaxed with 12 k-points in the plane and 0.2 eV of Gaussian smearing, without spin.", "search": "The learned potentials PET-MAD-XS and PET-MAD proposed forms, in 720 relaxations and short anneals. Those varied each crystal's translation and twin, the foreign atoms' places, those of a compound's unlike atoms, and the number of each lead's atoms at its face (by whole formula units), which come from or go to its bulk. 4 of 4 independent searches ended within 0.01 J/m² of PET-MAD's lowest. r²SCAN relaxed 14 forms, and the lowest that kept both leads' crystals whole is given. The faces, their orientation and the repeat were chosen, and the foreign atoms were kept at the join and from forming a gas's molecules, so their loss wasn't tried.", "resistance": "Landauer transmission at zero bias between two semi-infinite perfect crystals, from plane-wave PAW DFT in our DFT code, in r²SCAN, PBEsol and LAK (the meta-GGA of Lebeda, Aschebrock and Kümmel), all on one structure. The junction's potential comes from a slab of 191 atoms, with about 15 Å or more of each crystal, k-points that span 38 Å or more, a Gaussian smearing of 0.1 eV and no search for lower electronic states. Each crystal's potential comes from a bulk run of its own. The plane waves fade out smoothly around 450 eV in r²SCAN, 390 eV in PBEsol and 570 eV in LAK. The conductance per area, G, is averaged over the electrons' energies at 300 K, with the atoms at rest, and is summed over 100 inequivalent k-points in r²SCAN, on a fixed mesh of 14×14. With G₁ and G₂ the perfect crystals' ballistic conductances, the specific resistance is 1/G − (1/G₁ + 1/G₂)/2, a formula that takes the arriving electrons' directions to be randomised. 1 fΩ m² is 10⁻¹⁵ Ω m².", "adhesion": "The work of separation is the least that was found for a cut at the join, with the foreign atoms free to take any place on either face, so a fast crack may need more. The leads' atoms only relax after each such move, though that can rebuild a face. None comes from or goes to the bulk on parting, so the faces keep any vacancies of the join. The potentials relaxed 693 partings, and r²SCAN their best 6. Those came from two independent searches, whose works agreed within 0.01 J/m². They tried other places for the foreign atoms only in cuts that ran among them or within about a plane of the nearest, though then from any depth, and only relaxed the other cuts. Since that had left out the weakest of their cuts, two more searches tried other places there too, in 690 partings. r²SCAN relaxed 6 of those, and none was over 0.01 J/m² lower. Each half keeps the stack's plane lattice, and was shaken and relaxed by r²SCAN, with no other search for reconstructions. The energies are single points with 28 k-points and 0.15 eV of smearing, extrapolated to none, each with a search for lower electronic states, which tries other magnetic orders in r²SCAN only. PBEsol and RPBE use r²SCAN's structures, scaled evenly to their own mean volume of the two leads."}, "checks_and_errors": {"resistance": "This method missed its lab check. On sharp joins of 27 pairs of elemental metals, the main method differed from the resistances measured in cold, mostly sputtered multilayers by a factor of 1.8 on average, with 16 too high, and several off by over threefold. A magnet counted by a quarter of the sum of its two spins' resistances. Without the 4 pairs that mix most in those samples the mean factor was 1.6. Where two pairs' measurements differ by over 75%, it ordered them rightly 83% of the time. Through a layer of h-BN it was many orders of magnitude under the one measurement, whose transferred sheet may not have been in clean contact. We found no usable measurement for a conducting liner, a residue or a compound's join. As a second code, SIESTA with TBtrans repeated 88 of our smaller junctions in PBEsol, on the same structures and by the same formula. Of those, 53 had a liner or residue, and 81 were drawn at random. It gave no result on 2 more. It hadn't finished 2 more. Our DFT code's whole resistance differed from SIESTA's by a median 1.9%, and by at most 17%.", "adhesion": "Works of adhesion missed our lab check, on 12 similar pairs, nearly all with Cu. Clean cells at 0 K differed from the measurements, most of which were made hot, by 99% of their size on average (10 too high).", "our_tests_of_these_stacks": "In 12 stacks, longer leads with refined k-points moved the resistance by under 4%, but by 9% through graphene. In eight, denser k-points moved the work by under 1%. The structure is far less sure. Nearly tied forms have differed twofold in resistance. In ten such joins a repeat of 1.6 to 2 times the area, with nearly the same amount, changed the resistance by a median 11% and by up to 33%. It changed the work by a median 11% and by up to 43%, except that the weakest join's doubled. Those changes include any misses of the searches. In 12 drawn at random, a search of twice the effort from another seed ended over 0.01 J/m² lower twice and higher twice, by up to 0.09 J/m² (about 4% of a typical work). ", "limits": "A join with foreign atoms is in the lowest form that was found with the conductors' faces free to rearrange, and not as a process would leave it. Leads of one conductor are aligned or twinned, so their clean join has no ordinary grain boundary and little or no resistance, whereas two conductors' has its own. The repeat is too small for wide islands. Semilocal functionals can make an oxide or a halide conduct too well."}, "layers_in_r²SCAN": {"lower CuAl2": {"crystal": "θ phase", "surface_cells": 3, "principal_strains_in_the_plane_percent": [0.0, 0.0], "strain_along_the_normal_percent": 0.0}, "C": {"atoms": {"C": 2}, "atoms_per_nm2": 3.3, "range_of_their_heights_A": 0.0}, "upper CuAl2": {"crystal": "θ phase", "surface_cells": 3, "principal_strains_in_the_plane_percent": [0.0, 0.0], "strain_along_the_normal_percent": 0.0, "least_angle_between_its_closest_rows_and_those_of_the_crystal_below_deg": 0}, "the_conductor's_atoms_at_the_join_beyond_two_perfect_faces": 0}, "resistance": {"by_method": {"r²SCAN": {"specific_resistance_fOhm_m2": 0.791, "conductance_per_fOhm_m2": 0.5242, "perfect_crystal's_ballistic_conductance_per_fOhm_m2": 0.895, "percent_of_channels_reflected": 41.4, "change_in_the_resistance_on_every_other_k_point_percent": 1.7}, "PBEsol": {"specific_resistance_fOhm_m2": 0.735, "conductance_per_fOhm_m2": 0.5499, "perfect_crystal's_ballistic_conductance_per_fOhm_m2": 0.923, "percent_of_channels_reflected": 40.4, "change_in_the_resistance_on_every_other_k_point_percent": 0.8}, "LAK": {"specific_resistance_fOhm_m2": 0.807, "conductance_per_fOhm_m2": 0.5148, "perfect_crystal's_ballistic_conductance_per_fOhm_m2": 0.88, "percent_of_channels_reflected": 41.5, "change_in_the_resistance_on_every_other_k_point_percent": 0.8}}, "range_across_methods_as_percent_of_their_mean": 9.2, "what_it_adds_to_a_via_of_10_by_10_nm_in_r²SCAN_ohm": 7.91}, "adhesion": {"the weakest cut": {"work_of_separation_J_m2": {"r²SCAN": 2.21, "PBEsol": 2.41, "RPBE": 1.79}, "C_atoms_on_each_half": {"lower": 0, "upper": 2}, "outer_layers_of_each_relaxed_half_ending_at_its_face": {"lower": "3 Al / 6 Cu / 3 Al / 6 Al", "upper": "3 Al / 6 Al + 2 C / 6 Al + 6 Cu (over 1.4 Å)"}, "work_functions_of_the_parted_faces_in_r²SCAN_eV": {"lower half": 4.48, "upper half": 4.28}}}, "other_low_forms": [{"r²SCAN_energy_over_the_given_form_J_m2": 0.145, "r²SCAN_specific_resistance_fOhm_m2": 0.693}], "with_copper_for_comparison": {"Cu(111) | about 3 C atoms per nm² | Cu(111)": {"specific_resistance_fOhm_m2": {"r²SCAN": 0.305, "PBEsol": 0.303, "LAK": 0.311}, "work_of_separation_J_m2": {"r²SCAN": 2.79, "PBEsol": 2.99, "RPBE": 1.94}}}, "bonds_and_charges_in_r²SCAN": {"C": {"its_atoms": {"C": {"atoms": 2, "mean_bader_charge_e": -3.03}}, "their_neighbours": {"C-C": {"shortest_A": 3.2}, "C-Al": {"shortest_A": 1.96, "within_2.36_A": {"for_each_atom": 5.0, "mean_A": 2.03}}, "C-Cu": {"shortest_A": 2.91}}, "the_leads'_atoms_within_its_range_of_heights": {"Al": {"atoms": 4, "mean_bader_charge_e": 1.34}}, "the_leads'_atoms_that_it_touches_beyond_that_range": {"Al": {"atoms": 6, "mean_bader_charge_e": 1.71}}}, "the leads' deeper relaxed planes": {"lower CuAl2": {"Al": {"atoms": 12, "mean_bader_charge_e": 1.05}, "Cu": {"atoms": 6, "mean_bader_charge_e": -2.17}}, "upper CuAl2": {"Al": {"atoms": 13, "mean_bader_charge_e": 1.05}, "Cu": {"atoms": 6, "mean_bader_charge_e": -1.97}}}, "net_bader_charge_e_per_nm2": {"C": -9.9}}, "notes": ["From the bottom up, the repeat's layers of atoms around the C are 3 Al / 6 Cu / 3 Al / 6 Al + 2 C / 3 Al / 6 Cu / 3 Al, with 0.8, 0.7, 1.5, 1.5, 0.7 and 0.8 Å between their mean heights. The plane there that the fewest bonds between the leads' atoms cross has 84% as many as in the lower crystal, counting a bond as fading from 2.63 to 2.94 Å."], "structure": {"about": "The relaxed slab. Its first 21 atoms and its next 27 are perfect crystal, which the lower and the upper lead continue.", "cell_A": [[8.357, 0.0, 0.0], [-4.0471, 7.3117, 0.0], [0.0, 0.0, 38.0]], "atoms_A": [["Al", 5.603, 0.054, 10.744], ["Al", -2.666, 4.929, 10.744], ["Al", 1.469, 2.492, 10.744], ["Al", 2.85, 0.109, 9.392], ["Al", 2.937, 4.983, 9.392], ["Al", -1.285, 2.546, 9.392], ["Al", 4.222, 2.437, 9.392], ["Al", 0.0, 0.0, 9.392], ["Al", 0.088, 4.874, 9.392], ["Al", 1.469, 2.492, 8.041], ["Al", 5.603, 0.054, 8.041], ["Al", -2.666, 4.929, 8.041], ["Cu", 1.425, 0.054, 7.27], ["Cu", 1.512, 4.929, 7.27], ["Cu", 5.647, 2.492, 7.27], ["Cu", -0.555, 6.147, 7.27], ["Cu", 3.58, 3.71, 7.27], ["Cu", -0.642, 1.273, 7.27], ["Al", 3.536, 1.273, 6.5], ["Al", 3.624, 6.147, 6.5], ["Al", -0.599, 3.71, 6.5], ["Cu", -0.644, 1.272, 24.392], ["Cu", -0.556, 6.147, 24.392], ["Cu", 3.578, 3.71, 24.392], ["Cu", 5.646, 2.491, 24.392], ["Cu", 1.423, 0.054, 24.392], ["Cu", 1.511, 4.928, 24.392], ["Al", -2.668, 4.928, 25.163], ["Al", 1.467, 2.491, 25.163], ["Al", 5.602, 0.054, 25.163], ["Al", 0.086, 4.874, 26.514], ["Al", 4.221, 2.437, 26.514], ["Al", -0.002, 0.0, 26.514], ["Al", -1.286, 2.545, 26.514], ["Al", 2.848, 0.108, 26.514], ["Al", 2.936, 4.983, 26.514], ["Al", 1.467, 2.491, 27.866], ["Al", 5.602, 0.054, 27.866], ["Al", -2.668, 4.928, 27.866], ["Cu", 1.423, 0.054, 28.636], ["Cu", 1.511, 4.928, 28.636], ["Cu", 5.646, 2.491, 28.636], ["Cu", -0.644, 1.272, 28.636], ["Cu", -0.556, 6.147, 28.636], ["Cu", 3.578, 3.71, 28.636], ["Al", -0.6, 3.71, 29.406], ["Al", 3.535, 1.272, 29.406], ["Al", 3.622, 6.147, 29.406], ["Al", 5.586, 0.059, 16.367], ["Al", -2.666, 4.929, 16.599], ["Al", 1.486, 2.487, 16.367], ["Cu", 1.512, 4.929, 15.756], ["Cu", 5.617, 2.51, 15.752], ["Cu", 1.454, 0.036, 15.752], ["Cu", 3.566, 3.765, 15.824], ["Cu", -0.642, 1.273, 15.523], ["Cu", -0.541, 6.093, 15.824], ["Al", 3.678, 6.118, 14.91], ["Al", -0.654, 3.74, 14.909], ["Al", 3.536, 1.273, 14.971], ["Al", 0.843, 6.164, 13.63], ["Al", 4.985, 3.771, 13.631], ["Al", 0.86, 1.339, 13.581], ["Al", 6.212, 1.207, 13.581], ["Al", -1.96, 6.086, 13.631], ["Al", 2.182, 3.694, 13.63], ["Al", 3.536, 1.273, 12.25], ["Al", 3.634, 6.135, 12.23], ["Al", -0.609, 3.722, 12.23], ["Cu", -0.557, 6.151, 11.5], ["Cu", 3.582, 3.707, 11.5], ["Cu", -0.642, 1.273, 11.528], ["Cu", 1.513, 4.929, 11.514], ["Cu", 5.642, 2.495, 11.499], ["Cu", 1.43, 0.051, 11.499], ["Al", 0.344, 0.415, 17.949], ["Al", 0.08, 4.607, 17.95], ["Al", 4.105, 2.498, 17.95], ["Al", 2.945, 5.251, 17.95], ["Al", 6.727, 2.131, 17.95], ["Al", 2.966, 0.047, 17.95], ["Al", -2.667, 4.928, 19.301], ["Al", 1.485, 2.487, 19.532], ["Al", 5.585, 0.058, 19.532], ["Cu", 5.616, 2.509, 20.147], ["Cu", 1.454, 0.036, 20.147], ["Cu", 1.512, 4.928, 20.145], ["Cu", 3.565, 3.764, 20.076], ["Cu", -0.643, 1.272, 20.376], ["Cu", -0.542, 6.093, 20.076], ["Al", 3.677, 6.117, 20.991], ["Al", -0.654, 3.739, 20.991], ["Al", 3.535, 1.273, 20.931], ["Al", -1.962, 6.087, 22.267], ["Al", 2.179, 3.693, 22.27], ["Al", 6.216, 1.204, 22.321], ["Al", 4.984, 3.77, 22.268], ["Al", 0.854, 1.341, 22.321], ["Al", 0.844, 6.164, 22.27], ["Al", -0.609, 3.72, 23.671], ["Al", 3.535, 1.272, 23.653], ["Al", 3.631, 6.137, 23.671], ["C", 0.276, 2.583, 17.949], ["C", 2.748, 7.275, 17.95]]}, "run_times": ["r²SCAN relaxation of a bulk crystal, in our DFT code (6 atoms): 13 s on 16 vCPUs (AMD EPYC).", "r²SCAN relaxation of the bulk crystals on their common plane lattice, in our DFT code (6 atoms): 15 s on 16 vCPUs (AMD EPYC).", "search for the stack's forms with the learned potentials PET-MAD-XS and PET-MAD, 4 runs (104 atoms): 1,046 to 1,749 s each on 16 vCPUs (AMD EPYC, Intel Xeon).", "r²SCAN relaxation of the stack, in our DFT code, 14 runs (101 to 110 atoms): 91 to 371 s each on 16 vCPUs (AMD EPYC, Intel Xeon).", "r²SCAN single point of a strained bulk crystal, in our DFT code (6 atoms): 23 s on 16 vCPUs (AMD EPYC).", "r²SCAN single point, in our DFT code, 4 runs (36 to 104 atoms): 196 to 669 s each on 16 vCPUs (AMD EPYC).", "search for the weakest cut with the learned potentials PET-MAD-XS and PET-MAD, 4 runs (104 atoms): 161 to 308 s each on 16 vCPUs (AMD EPYC, Intel Xeon).", "r²SCAN relaxation of one of the parted halves, in our DFT code, 24 runs (36 to 68 atoms): 33 to 142 s each on 16 vCPUs (AMD EPYC, Intel Xeon).", "PBEsol relaxation of a bulk crystal, in our DFT code (6 atoms): 15 s on 16 vCPUs (AMD EPYC).", "PBEsol single point, in our DFT code, 3 runs (36 to 104 atoms): 94 to 615 s each on 16 vCPUs (AMD EPYC, Intel Xeon).", "RPBE relaxation of a bulk crystal, in our DFT code (6 atoms): 29 s on 16 vCPUs (AMD EPYC).", "RPBE single point, in our DFT code, 3 runs (36 to 104 atoms): 165 to 324 s each on 16 vCPUs (AMD EPYC, Intel Xeon).", "r²SCAN transmission in our DFT code, 2 runs (191 atoms): 55 to 56 s each on one H100.", "PBEsol transmission in our DFT code (191 atoms): 49 s on one H100.", "LAK transmission in our DFT code (191 atoms): 78 s on one H100."]}